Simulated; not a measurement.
{"formula": "Mo15Se19", "space_group": "R-3c", "property": "relaxed structure and formation energy", "method": {"name": "r²SCAN", "program": "dft", "known_error": "On compounds other than oxides and halides in our tests, it missed measured formation enthalpies by 0.06 eV per atom and volumes by 1.6% on average. Its competing phases and elements may have used any of our builds. Put on one zero, their energies agreed within 0.13 meV per atom in nine of ten, but about one magnetic run in fifty ended in another state."}, "notes": ["A learned potential took the relaxation's first steps, and DFT finished it. No distortion of lower symmetry was looked for, except any that an order of spins or orbitals brings, so the crystal may be unstable against one.", "The hull is built from a list of measured and predicted phases of these elements, in the same method. Most of those were relaxed by a learned potential and then loosely by DFT, which in a few left the potential's cell as it was.", "In our tests the cohesive energies of 22 transition metals missed by 0.4 eV per atom on average, and a compound carries its elements' errors in proportion.", "The states at the Fermi level are averaged over about 0.1 eV.", "A label such as Mo1 counts that element's sites, in the structure's order.", "The formation energy is relative to bcc Mo and trigonal Se."], "values": {"formation_energy_eV_per_atom": -0.579, "energy_above_hull_meV_per_atom": 49, "cohesive_energy_eV_per_atom": 4.48, "band_gap_eV": 0.0, "states_at_fermi_level_per_eV_per_atom": 0.49, "unenhanced_sommerfeld_coefficient_mJ_per_K2_per_mol_of_atoms": 1.16, "density_g_per_cm3": 6.14, "volume_Å3_per_atom": 23.36, "magnetic_order": "none", "dimensions_of_bonding": 3, "is_polar": false, "nearest_neighbours_Å": {"Mo–Se": 2.53}, "neighbours": {"Mo1": "4 Se (2 at 2.54 and 2 at 2.59 Å) and 6 Mo (2 at 2.66, 2 at 2.71 and 2 at 2.80 Å)", "Mo2": "5 Se at 2.53 to 2.72 Å and 4 Mo (2 at 2.65, 1 at 2.71 and 1 at 2.80 Å)", "Mo3": "5 Se at 2.53 to 2.62 Å and 4 Mo (2 at 2.65 and 2 at 2.79 Å)", "Se1 and Se2": "3 Mo at 2.53 Å", "Se3": "4 Mo (2 at 2.59 and 2 at 2.72 Å)", "Se4 and Se5": "4 Mo at 2.54 to 2.66 Å"}, "lowest_mixture_of_other_formulas": [{"formula": "MoSe2", "space_group": "R3m", "share_of_atoms": 0.838, "formation_energy_eV_per_atom": -0.749, "structure_is_from": "the Materials Project"}, {"formula": "Mo", "share_of_atoms": 0.162}], "energy_above_that_mixture_meV_per_atom": 49}, "measured": ["Measured at an unlisted temperature: a = 9.499 Å and c = 58.822 Å (Gougeon et al., Acta Crystallographica C, 1991; COD 2000245). The relaxed volume is 3.7% larger. In the measured cell, the relaxed fractional coordinates put every atom within 0.07 Å of its measured place.", "Measured: volume 22.53 Å³/atom (diffraction)."], "structure": {"cell": {"a": 9.647, "c": 59.134}, "sites": [["Mo", "18e", 0.1592, 0, 0.25], ["Mo", "36f", 0.0114, 0.164, 0.7113], ["Mo", "36f", 0.0192, 0.1671, 0.9803], ["Se", "12c", 0, 0, 0.0539], ["Se", "12c", 0, 0, 0.1772], ["Se", "18e", 0.6904, 0, 0.25], ["Se", "36f", 0.0083, 0.3744, 0.6825], ["Se", "36f", 0.01, 0.37, 0.9517]], "relaxed_in": "r²SCAN", "before_relaxation": {"source": "a measured one from the Crystallography Open Database", "space_group": "R-3c", "cell": {"a": 9.499, "c": 58.822}, "sites": [["Mo", "18e", 0.163, 0, 0.25], ["Mo", "36f", 0.0138, 0.1705, 0.7109], ["Mo", "36f", 0.022, 0.1724, 0.9799], ["Se", "12c", 0, 0, 0.0542], ["Se", "12c", 0, 0, 0.1769], ["Se", "18e", 0.6859, 0, 0.25], ["Se", "36f", 0.0023, 0.3757, 0.6825], ["Se", "36f", 0.0046, 0.37, 0.9517]]}}, "notes_on_the_results": {"notes": ["Through its 4 Se, Mo1 shares edges with 4 Mo, and corners with 4 Mo (Mo–Se–Mo 62 to 132°). Through their 5 Se, Mo2 and Mo3 each share edges with 5 Mo, and corners with 4 Mo (Mo–Se–Mo 115 to 135°).", "Another structure of this formula, one from the Materials Project in space group P6_3/m, lies 2 meV per atom below the crystal, which counts as a tie, and has nearly the same volume.", "No lower state came from starting with parallel or opposed spins."]}, "run_times": {"relaxation_and_ground_state": ["The learned potential PET-MAD, first guess at the structure, which DFT may not use (68 atoms): 11 s on 4 vCPUs (Intel Xeon).", "r²SCAN single point, 9 runs (68 atoms): from 56 s (32 k-points, light settings) to 12 min (25 k-points, spin-polarised, light settings) on 4 vCPUs, summing to 37 min.", "r²SCAN single point, 3 runs (spin-polarised, light settings): from 1.8 min (68 atoms, 25 k-points) to 3.7 min (136 atoms, 16 k-points) on 16 vCPUs (AMD EPYC), summing to 7.6 min.", "r²SCAN relaxation (68 atoms, 32 k-points, 6 steps): 7 s on one H100 GPU.", "r²SCAN single point with band energies (68 atoms, 32 k-points, bands at 40 k-points): 82 s on 16 vCPUs (AMD EPYC).", "Together these used 4.9 vCPU-hours and 7 s of an H100."]}}